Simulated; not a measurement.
{"formula": "LiAg3Np2S6", "space_group": "C2/m", "property": "band gap", "method": {"name": "HSE06, without phonons or spin–orbit coupling", "program": "dft", "known_error": "We have no test on such magnets, and in our tests on four magnetic dioxides of actinides HSE06 missed the measured gap by 0.3 eV on average."}, "notes": ["Whether the gap is direct is judged in the zone of the magnetic cell, which is twice as large as the crystal's primitive cell and folds its bands.", "Spin–orbit coupling, which is left out, splits a partly filled f shell, and may change this gap markedly.", "The remaining notes are on the crystal's structure and ground state.", "A partly filled 5f shell has several states in r²SCAN, and a calculation can end in one that is up to 0.1 eV per atom above the lowest, with another gap and another ranking of the magnetic orders.", "The ground state's moments on neptunium are the spins alone, without the orbital moments that spin–orbit coupling brings. The real moments on neptunium, and their order, may be quite different, or they may vanish.", "r²SCAN puts the filled 5f levels of neptunium too high and the empty ones too low, so the real gap may be much wider than r²SCAN's.", "r²SCAN can choose the wrong magnetic order, or give one to a crystal that really has none."], "caution": "Some of these results are doubtful; see the notes after them.", "structure": {"cell": {"a": 16.087, "b": 4.063, "c": 7.809, "beta": 100.39}, "sites": [["Li", "2a", 0, 0, 0], ["Ag", "2c", 0, 0, 0.5], ["Ag", "4i", 0.3326, 0, 0.1597], ["Np", "4i", 0.3428, 0, 0.6793], ["S", "4i", 0.168, 0, 0.095], ["S", "4i", 0.1699, 0, 0.563], ["S", "4i", 0.4952, 0, 0.2444]], "relaxed_in": "r²SCAN", "starting_structure": "a calculated one from the Alexandria database"}, "values": {"band_gap_eV": 1.57, "gap_type": "direct", "least_direct_gap_eV": 1.57, "band_gap_with_spin_orbit_eV": null}, "ground_state": {"method": "r²SCAN", "program": "dft", "energy_above_hull_meV_per_atom": 42, "band_gap_eV": 0.68, "band_gap_with_spin_orbit_eV": 0.59, "magnetic_order": "antiferromagnetic", "kind_of_order_is_decided_in_this_method": false}, "notes_on_the_results": {"notes": ["HSE06's state is the lower of two that were found with the d or f orbitals filled differently, by 12 meV per atom.", "HSE06 with spin–orbit coupling isn't set up here for magnets. The change that the coupling makes in r²SCAN would leave a gap of 1.48 eV, but what it does to this partly filled shell there needn't hold in HSE06.", "The remaining notes are on the crystal's structure and ground state.", "A run with spin–orbit coupling can settle in several states, so it was started both afresh and from the saved density of a run without the coupling. The start from the density gives the values with the coupling, since it ended 194 meV per Np atom below the fresh start, which had a gap of 0.43 eV. These starts can't rule out a still lower state. Each run that read the density was on the DFT code, and its time includes a repeat of the run that saved it.", "The magnetic order is undecided, since the states that were compared may fill their orbitals differently."]}, "run_times": {"this_property": ["HSE06 single point with band energies, 2 runs (24 atoms, 24 k-points, bands at 8 k-points, spin-polarised): 15 to 18 min each on 32 vCPUs (Intel Xeon).", "PBEsol+U single point, with its SCF unconverged (24 atoms, 5 k-points, spin-polarised): 2.0 min on 4 vCPUs (Intel Xeon).", "PBEsol+U single point, 2 runs (24 atoms, 5 k-points, spin-polarised): 35 s to 5.2 min each on 4 vCPUs (Intel Xeon).", "PBEsol+U search for the lowest filling of the orbitals (24 atoms, 5 k-points, spin-polarised, light settings): 8.0 min on 4 vCPUs (Intel Xeon).", "Together these used 18 vCPU-hours."]}}